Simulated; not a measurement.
{"formula": "Li4In3RhO8", "space_group": "R-3m", "property": "band gap", "method": {"name": "HSE06, without phonons or spin–orbit coupling, but for the values that name the coupling", "program": "dft", "known_error": "In our tests on 13 compounds of Ru, Rh or Os without moments, to which it gave under 2.3 eV, HSE06's gap was always wider than the measured one, by 0.35 eV on average."}, "notes": ["Whether the gap is direct is left open, since the calculated cell is nearly 4 copies of a smaller one, whose bands it folds together.", "If this gap lies between the filled and the empty d levels of Rh, excitations within that shell can absorb light far below it."], "values": {"band_gap_eV": 3.7, "gap_type": null, "least_direct_gap_eV": null, "band_gap_with_spin_orbit_eV": 3.66}, "structure": {"cell": {"a": 6.264, "c": 14.813}, "sites": [["Li", "3a", 0, 0, 0], ["Li", "9e", 0.5, 0, 0], ["In", "9d", 0.5, 0, 0.5], ["Rh", "3b", 0, 0, 0.5], ["O", "6c", 0, 0, 0.2474], ["O", "18h", 0.1609, 0.8391, 0.579]], "relaxed_in": "r²SCAN", "starting_structure": "a calculated one, made by putting other elements into a structure from the Materials Project or the Crystallography Open Database and relaxing it with the learned potential PET-OMat"}, "ground_state": {"method": "r²SCAN", "program": "dft", "energy_above_hull_meV_per_atom": 26, "band_gap_eV": 2.18, "magnetic_order": "none"}, "notes_on_the_results": {"notes": ["The gap with spin–orbit coupling is HSE06's, less the 0.04 eV that the coupling takes from the gap in r²SCAN on this structure."]}, "run_times": {"this_property": ["HSE06 single point (16 atoms, 4×4×4 k-mesh): 7 s on 16 vCPUs (AMD EPYC).", "r²SCAN+SOC single point with band energies (16 atoms, 4×4×4 k-mesh, with a search for the band edges over many further k-points): 5 s on 16 vCPUs (AMD EPYC).", "Together these used 3.2 vCPU-minutes.", "Of these, the runs added for a study of the band edges with spin–orbit coupling (methods run: r²SCAN+SOC) used 80 vCPU-seconds.", "A calculation may also rest on runs that weren't added for it."]}}